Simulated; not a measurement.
{"formula": "Cr2CAs", "space_group": "R-3m", "property": "magnetic ordering temperature, exchange couplings and magnons", "method": {"name": "r²SCAN linear response, with a classical Monte Carlo", "program": "The DFT code and UppASD 6.0.2"}, "notes": ["The spins are turned slightly, with all the electrons free to relax, and the energy is mapped on E = −Σ J e·e over pairs of unit vectors, so a positive J favours parallel spins.", "The Curie–Weiss temperature is much rougher than an ordering temperature, and can have the wrong sign where couplings compete.", "A coupling's neighbours are the number of such pairs that an atom of its first site has, on average.", "The remaining notes are on the crystal's structure and ground state.", "r²SCAN puts the magnetic metals Cr, Fe and Co too low in energy beside many of their compounds, so one that has been made can seem unstable, most of all where that element is among its competing phases.", "r²SCAN can give a metal moments that are too large, or that the real one lacks, and can choose the wrong order."], "caution": "Some of these results are doubtful; see the notes after them.", "values": {"neel_temperature_K": 864, "mean_field_temperature_K": 1120, "curie_weiss_temperature_K": 539, "model_keeps_the_order": true, "magnon_bandwidth_meV": 416, "fastest_magnon_speed_km_per_s": 44, "mean_spins_with_what_they_induce_μB": {"Cr": 2.15}, "chief_couplings": [{"pair": "Cr–Cr", "distance_Å": 2.7, "neighbours": 3, "spins": "opposed", "J_meV": -15.6}, {"pair": "Cr–Cr", "distance_Å": 3.11, "neighbours": 6, "spins": "parallel", "J_meV": 35.7}, {"pair": "Cr–Cr", "distance_Å": 4.12, "neighbours": 3, "spins": "opposed", "J_meV": -2.9}, {"pair": "Cr–Cr", "distance_Å": 4.14, "neighbours": 3, "spins": "parallel", "J_meV": 7.7}, {"pair": "Cr–Cr", "distance_Å": 6.23, "neighbours": 6, "spins": "parallel", "J_meV": -7.9}, {"pair": "Cr–Cr", "distance_Å": 7.47, "neighbours": 6, "spins": "parallel", "J_meV": 3.0}, {"pair": "Cr–Cr", "distance_Å": 7.47, "neighbours": 12, "spins": "opposed", "J_meV": -1.8}, {"pair": "Cr–Cr", "distance_Å": 7.47, "neighbours": 3, "spins": "opposed", "J_meV": 0.2}]}, "structure": {"cell": {"a": 3.115, "c": 17.227}, "sites": [["Cr", "6c", 0, 0, 0.275], ["C", "3a", 0, 0, 0], ["As", "3b", 0, 0, 0.5]], "relaxed_in": "r²SCAN", "starting_structure": "a calculated one from the Alexandria database"}, "ground_state": {"method": "r²SCAN", "program": "dft", "energy_above_hull_meV_per_atom": 112, "magnetic_order": "antiferromagnetic"}, "notes_on_the_results": {"notes": ["In this calculation it is a metal.", "All of one atom's couplings add up to: Cr +289 meV. In such a sum each counts as positive where it favours this order. The model fades them out between 12 and 24 Å, and each sum is of the faded ones, though the chief couplings are given whole. In the model, parallel spins lie 75 meV per spin above this order, with the structure held.", "In the model this order is stable against every small turn, so no spiral, canting or other order lies lower.", "In one direction its order has next to no stiffness, since its layers or chains are hardly coupled or since couplings cancel, and a lone layer or chain of such spins never quite orders. So the Monte Carlo's figure is only an estimate: the temperature at which the order spreads across the finite sample that was simulated, or across one of its layers. Whether and where the real crystal orders would depend on its anisotropy and on quantum fluctuations, which are left out. Couplings that oppose this order cancel 33% of those that favour it. The Monte Carlo's figure is sensitive to errors in that share.", "The magnons are from linear spin-wave theory without anisotropy. The long waves' speed in the slowest direction couldn't be settled. The higher magnons would be broadened by the electrons' spin flips.", "The response is on a k-mesh of 1,024 points, with a smearing of 0.1 eV.", "A metal's distant couplings converge slowly. In our test on 142 metals of up to 16 atoms, by the force theorem, a k-mesh 1.5 times as fine, with the couplings faded out by 36 Å, changed the mean-field temperature by a median 1%. It changed those stiffnesses and magnon speeds that we would give as values by a median 3%, and one in ten by over 14%, and it reversed the order's stability against small turns in 9 of the metals.", "The remaining notes are on the crystal's structure and ground state.", "Another structure of this formula, one built by analogy with a form of V₂CAs, in space group P6_3/mmc, lies 41 meV per atom below the crystal."]}, "run_times": {"this_property": ["r²SCAN single point (8 atoms, 169 k-points, spin-polarised, light settings): 7 s on 4 vCPUs (AMD EPYC).", "r²SCAN single point with exchange couplings (8 atoms, 1,024 k-points, spin-polarised): 33 min on 4 vCPUs (Intel Xeon).", "UppASD, classical Heisenberg Monte Carlo temperature scan with the model's ground state and spin waves (4 spins and 4,820 couplings per cell, supercells of some thousands of spins): 21 min on 4 vCPUs (AMD EPYC).", "Together these used 3.6 vCPU-hours."]}}